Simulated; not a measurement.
{"formula": "CeNiSn2", "space_group": "Cmcm", "property": "a calculation that gave no result", "of": {"calculation": "magnetocrystalline anisotropy", "settings": {"functional": "r2SCAN", "self-consistent": false}}, "method": {"name": "magnetocrystalline anisotropy, for the crystal as relaxed in r²SCAN", "program": "dft"}, "notes": ["The remaining notes are on the crystal's structure and ground state.", "r²SCAN leaves the 4f electron of trivalent Ce at the Fermi level, which can make an insulator a metal. A partly filled 4f shell has several states in r²SCAN, and a calculation can end in one that is up to 0.1 eV per atom above the lowest.", "r²SCAN can give a metal moments that are too large, or that the real one lacks, and can choose the wrong order."], "caution": "The crystal's structure or ground state is in some doubt; see the notes after the results.", "structure": {"cell": {"a": 4.49, "b": 18.172, "c": 4.533}, "sites": [["Ce", "4c", 0, 0.1108, 0.25], ["Ni", "4c", 0, 0.3179, 0.25], ["Sn", "4c", 0, 0.4534, 0.25], ["Sn", "4c", 0, 0.7493, 0.25]], "relaxed_in": "r²SCAN", "starting_structure": "a calculated one from the Materials Project"}, "ground_state": {"method": "r²SCAN", "program": "dft", "energy_above_hull_meV_per_atom": 0, "magnetic_order": "antiferromagnetic", "kind_of_order_is_decided_in_this_method": false}, "notes_on_the_results": {"notes": ["The anisotropy is not settled, since the spins' response to spin–orbit coupling could not be solved.", "The remaining notes are on the crystal's structure and ground state.", "The magnetic order is undecided, since the states that were compared may fill their orbitals differently.", "A further run with spin–orbit coupling ended with markedly other moments than the ground state's, which may or may not be the coupling's doing."]}, "run_times": {"this_calculation": ["r²SCAN single point with force-theorem magnetic anisotropy, stopped by an error (16 atoms, 120 k-points, spin-polarised): 5.9 min on 16 vCPUs (AMD EPYC)."]}}